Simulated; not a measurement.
{"material": "amorphous SiO₂/largely crystalline HfO₂ with an oxide layer of 75% P and 25% Zr", "family": "dipole layers between amorphous silica and largely crystalline hafnia", "design": {"dopant": "Zr", "codopant": "P", "share": 75}, "added_cations_1e14_per_cm2": {"P": 5.44, "Zr": 1.81}, "method": "Learned potentials made this structure. NEP89 quenched the two films, and PET-MAD relaxed them, and then, with every mass set to 25 u, melted the middle of the stack at 5000 K, held it at 3200 K for 4.5 ps, cooled it to 1400 K in 9 ps and then to 100 K, and relaxed it. r²SCAN at 500 eV (PAW, Γ point, dipole correction) then relaxed it for up to 12 steps, towards 0.12 eV/Å. Atoms tagged 0 stayed where the potentials put them, and those tagged 2 moved as one body. The undoped stacks' and crystalline oxides' values were calculated beforehand in the DFT code, with the same PAW files. A threshold shift is the vacuum step of a blank, which is the same stack with a layer of HfO₂, less this stack's. In trials with P alone, no chain of bonds joined the silica to the hafnia in 3 of 16 cells. The shift of such a cell is that of two separate faces with the oxide between them, and not of a bonded gate stack.", "check_against_measurements": "This method missed its check: for six elements, differences between mean shifts were 0.32 V off, where 0.25 was allowed and predicting no change gives 0.44. That supports a large change's direction, and not its size. The other quantities are unchecked. No measured shift was compared for P. No measured shift was compared for Zr.", "limits": "There is no silicon channel, gate metal or fixed charge, and the layer was put at the interface by hand. The potentials have no explicit long-range electrostatics. PET-MAD's energies favour large dipoles more than r²SCAN's do, so it probably exaggerates differences between layers. The slab's free faces can set its gap. The melt's height is fixed by an assumed volume for each oxide, which the added thickness mostly repeats.", "note": "This is one small glass. Its step scatters from glass to glass by 0.6 to 1.2 V, depending on the layer, so only the mean of many is a prediction. A state's shares are as the DFT code divides it among the atoms, and another division would give other shares.", "zero_of_the_shifts": "The blank only adds HfO₂ to HfO₂, which should shift nothing, yet its vacuum step lies 0.26 ± 0.05 V from that of the stack with no layer, for an unknown cause. So the zero of these shifts is unsure by about that much, and those from the blank were mostly more negative than the measured ones.", "threshold_shift_of_all_cells_V": {"mean": -0.471, "standard_error": 0.108, "cells": 128, "mean_from_the_stack_with_no_layer": -0.206}, "r2SCAN": {"vacuum_step_hafnia_less_silica_eV": -1.962, "slab_gap_eV": 3.53, "highest_filled_state_shares": {"O": 0.94, "Si": 0.0, "Hf": 0.01, "P": 0.04, "Zr": 0.0}, "lowest_empty_state_shares": {"O": 0.48, "Si": 0.0, "Hf": 0.5, "P": 0.0, "Zr": 0.02}, "threshold_shift_V": 0.872, "largest_force_left_eV_per_angstrom": 0.088, "dopants": {"P": {"effective_coordination_number": 3.91, "oxygen_bond_angstrom": 1.536, "share_of_its_oxygens_on_Si": 0.05, "share_of_its_oxygens_on_Hf": 0.73}, "Zr": {"effective_coordination_number": 4.19, "oxygen_bond_angstrom": 2.005, "share_of_its_oxygens_on_Si": 0.11, "share_of_its_oxygens_on_Hf": 0.67}}, "Si_O_Si_bridges": 46, "oxygens_on_one_Si": 4, "O_O_bonds": 0}, "structure_from_the_learned_potentials": {"cell_angstrom": [10.5, 10.5, 30.0], "elements": "O O O Si O O Si Si O O O O O O Si O O Si Si O O O Si O O Si Si Si Si O O O Si Si O O O O O O O O O Si O Si O O O O O O Si Si Si O Si O Si O Si O O Si O Si Si O O O O O O O Hf Hf O O O Hf O O O Hf O Hf Hf O O O O Hf O Hf O O Hf O Hf O Hf O O Hf O Hf O O O O O O Hf O O O O Hf Hf Hf O O O O O Hf O Hf O O O Hf Hf Hf O O Hf O Hf O O O O O P P P P P O O O Zr O O O O O O O O O O O O O O P O O Zr", "tags": "010101000100110001111001111100000010100001110011001100111000000011110011212111122111122221111111211112222122122221112211222111121211211221221121111111111111111111111111111", "positions_angstrom": [[1.491, 1.993, 8.726], [2.621, 3.906, 10.306], [9.067, 2.102, 5.221], [6.643, 9.013, 10.555], [9.126, 8.83, 7.378], [3.519, 4.526, 12.726], [10.117, 4.784, 8.102], [3.852, 3.66, 6.389], [1.049, 8.034, 7.445], [5.216, 8.818, 9.865], [8.272, 7.332, 5.378], [5.706, 0.946, 7.947], [7.252, 2.054, 9.831], [0.291, 10.206, 8.644], [5.2, 6.271, 7.004], [8.322, 10.027, 5.183], [3.523, 3.583, 7.95], [0.511, 1.01, 9.507], [2.364, 3.721, 11.889], [0.859, 4.329, 12.106], [9.11, 8.906, 12.302], [2.605, 4.09, 5.477], [10.39, 8.672, 8.381], [1.173, 0.581, 10.906], [9.634, 6.344, 11.799], [8.55, 2.25, 10.815], [8.164, 10.261, 12.656], [10.029, 4.812, 11.286], [1.323, 4.971, 5.852], [8.034, 4.657, 5.574], [4.728, 7.453, 5.998], [4.507, 6.543, 8.451], [7.152, 0.854, 8.699], [3.943, 8.838, 6.294], [2.986, 7.775, 10.349], [4.949, 4.838, 6.3], [10.248, 4.866, 9.688], [9.481, 3.463, 7.398], [6.614, 1.457, 5.502], [8.233, 0.871, 7.48], [0.058, 4.29, 5.112], [7.443, 9.961, 9.491], [2.587, 2.186, 12.347], [4.05, 7.972, 9.141], [1.112, 4.947, 7.48], [1.286, 8.006, 5.832], [9.741, 1.924, 9.8], [3.57, 1.526, 10.042], [4.82, 10.1, 5.867], [6.773, 6.34, 7.265], [8.788, 3.746, 11.466], [10.091, 8.003, 9.826], [9.26, 3.594, 5.781], [5.319, 1.043, 6.357], [2.861, 2.755, 9.179], [3.491, 7.796, 13.104], [2.708, 0.915, 11.328], [9.29, 6.03, 7.463], [9.034, 8.709, 5.754], [0.013, 8.662, 5.104], [8.076, 6.075, 6.381], [2.578, 8.879, 5.444], [1.52, 6.485, 5.355], [8.101, 0.973, 5.857], [6.728, 9.845, 11.986], [2.735, 8.434, 11.856], [10.144, 7.913, 11.454], [1.114, 8.215, 12.005], [3.565, 8.89, 7.873], [4.25, 2.17, 5.961], [3.253, 10.001, 11.837], [8.62, 1.155, 11.993], [6.809, 5.362, 24.189], [6.275, 8.23, 19.516], [4.097, 5.599, 24.289], [4.583, 9.669, 20.348], [1.642, 0.492, 14.539], [0.929, 2.024, 19.281], [5.866, 3.712, 20.829], [4.214, 1.696, 24.329], [8.121, 0.247, 24.331], [8.835, 10.494, 19.4], [3.682, 0.956, 20.233], [7.929, 9.073, 20.328], [4.666, 5.881, 19.1], [6.878, 7.289, 23.503], [1.315, 3.555, 22.72], [5.175, 7.312, 24.722], [10.395, 3.479, 24.309], [8.098, 6.592, 16.928], [9.045, 8.448, 15.618], [4.275, 7.828, 14.982], [0.152, 2.22, 15.637], [8.476, 10.331, 16.139], [8.377, 1.328, 21.929], [0.913, 7.858, 17.759], [9.471, 9.069, 24.124], [9.532, 7.79, 20.288], [1.089, 4.06, 18.956], [6.101, 4.668, 17.203], [2.269, 0.529, 18.993], [7.938, 8.047, 24.896], [8.224, 6.172, 22.358], [9.087, 5.098, 23.883], [5.604, 1.945, 22.896], [1.04, 8.065, 19.809], [2.628, 2.105, 23.247], [4.807, 5.386, 22.474], [1.994, 7.119, 21.196], [2.243, 5.011, 23.726], [2.892, 10.488, 24.488], [8.396, 9.002, 22.414], [6.299, 3.867, 22.741], [0.884, 10.241, 20.54], [3.366, 9.618, 22.126], [2.155, 4.053, 20.967], [10.17, 6.758, 24.369], [4.086, 8.926, 23.959], [4.024, 5.005, 17.128], [6.132, 3.119, 15.947], [4.544, 3.646, 24.804], [5.405, 0.006, 24.449], [7.932, 3.286, 23.787], [7.583, 5.754, 19.51], [3.13, 3.896, 18.668], [9.213, 5.619, 20.5], [0.444, 5.868, 19.48], [9.298, 1.791, 23.666], [9.645, 3.588, 20.214], [0.119, 0.341, 24.276], [2.046, 1.03, 17.016], [9.756, 1.506, 20.328], [6.741, 0.106, 22.823], [6.42, 6.632, 18.17], [4.339, 5.615, 14.774], [2.79, 7.339, 24.185], [1.6, 0.209, 22.755], [6.408, 10.464, 20.83], [1.207, 6.816, 22.977], [5.712, 8.76, 22.556], [0.33, 1.797, 22.144], [10.466, 5.168, 22.311], [0.749, 8.785, 23.092], [4.871, 10.441, 18.222], [5.573, 10.252, 16.898], [9.468, 2.814, 16.532], [1.296, 6.914, 16.634], [8.952, 6.952, 15.739], [1.058, 0.819, 15.837], [8.51, 6.318, 14.422], [5.773, 5.562, 12.648], [4.651, 9.675, 15.823], [7.219, 6.951, 12.901], [8.107, 0.046, 14.235], [1.929, 5.598, 17.17], [6.237, 1.086, 16.357], [10.448, 6.41, 15.942], [6.126, 7.871, 14.121], [6.867, 9.377, 17.045], [10.159, 3.805, 17.459], [2.224, 7.538, 15.627], [10.481, 10.35, 16.382], [2.83, 9.069, 19.299], [8.341, 3.402, 15.683], [5.595, 3.567, 14.013], [4.833, 6.993, 16.799], [7.197, 7.558, 10.965], [4.799, 4.798, 13.557], [8.826, 1.62, 17.264], [4.225, 3.264, 16.255], [4.142, 4.541, 20.403]]}, "structure_after_r2SCAN": {"cell_angstrom": [10.5, 10.5, 30.0], "elements": "O O O Si O O Si Si O O O O O O Si O O Si Si O O O Si O O Si Si Si Si O O O Si Si O O O O O O O O O Si O Si O O O O O O Si Si Si O Si O Si O Si O O Si O Si Si O O O O O O O Hf Hf O O O Hf O O O Hf O Hf Hf O O O O Hf O Hf O O Hf O Hf O Hf O O Hf O Hf O O O O O O Hf O O O O Hf Hf Hf O O O O O Hf O Hf O O O Hf Hf Hf O O Hf O Hf O O O O O P P P P P O O O Zr O O O O O O O O O O O O O O P O O Zr", "tags": "010101000100110001111001111100000010100001110011001100111000000011110011212111122111122221111111211112222122122221112211222111121211211221221121111111111111111111111111111", "positions_angstrom": [[1.491, 1.993, 8.726], [2.509, 3.858, 10.261], [9.067, 2.102, 5.221], [6.632, 9.0, 10.559], [9.126, 8.83, 7.378], [3.475, 4.247, 12.58], [10.117, 4.784, 8.102], [3.852, 3.66, 6.389], [1.049, 8.034, 7.445], [5.175, 8.759, 9.937], [8.272, 7.332, 5.378], [5.706, 0.946, 7.947], [7.292, 2.044, 9.828], [0.205, 10.25, 8.516], [5.2, 6.271, 7.004], [8.322, 10.027, 5.183], [3.523, 3.583, 7.95], [0.505, 0.974, 9.46], [2.222, 3.575, 11.815], [0.784, 4.279, 12.109], [9.178, 8.964, 12.199], [2.605, 4.09, 5.477], [10.39, 8.672, 8.381], [1.22, 0.318, 10.738], [9.594, 6.338, 11.743], [8.535, 2.222, 10.879], [8.17, 10.193, 12.685], [9.988, 4.792, 11.271], [1.323, 4.971, 5.852], [8.034, 4.657, 5.574], [4.728, 7.453, 5.998], [4.507, 6.543, 8.451], [7.152, 0.854, 8.699], [3.943, 8.838, 6.294], [2.847, 7.795, 10.198], [4.949, 4.838, 6.3], [10.228, 4.84, 9.686], [9.481, 3.463, 7.398], [6.614, 1.457, 5.502], [8.233, 0.871, 7.48], [0.058, 4.29, 5.112], [7.398, 9.952, 9.478], [2.336, 2.03, 12.266], [4.031, 7.964, 9.122], [1.112, 4.947, 7.48], [1.286, 8.006, 5.832], [9.81, 1.912, 9.96], [3.569, 1.503, 10.05], [4.82, 10.1, 5.867], [6.773, 6.34, 7.265], [8.713, 3.77, 11.469], [10.141, 8.009, 9.818], [9.26, 3.594, 5.781], [5.319, 1.043, 6.357], [2.863, 2.726, 9.162], [3.609, 7.513, 12.767], [2.677, 0.78, 11.267], [9.29, 6.03, 7.463], [9.034, 8.709, 5.754], [0.013, 8.662, 5.104], [8.076, 6.075, 6.381], [2.578, 8.879, 5.444], [1.52, 6.485, 5.355], [8.101, 0.973, 5.857], [6.736, 9.804, 11.991], [2.719, 8.342, 11.747], [10.163, 7.916, 11.438], [1.132, 8.078, 12.031], [3.565, 8.89, 7.873], [4.25, 2.17, 5.961], [3.27, 9.903, 11.831], [8.532, 1.167, 12.092], [6.67, 4.696, 23.54], [6.225, 7.536, 19.046], [3.958, 4.934, 23.64], [4.445, 8.982, 19.774], [1.42, -0.294, 14.146], [0.868, 1.41, 18.677], [5.723, 3.006, 20.198], [4.074, 1.031, 23.68], [7.982, -0.418, 23.682], [8.686, 9.798, 18.515], [3.466, 0.27, 19.698], [7.837, 8.48, 19.703], [4.685, 5.231, 18.516], [6.739, 6.624, 22.854], [1.176, 2.89, 22.071], [5.036, 6.646, 24.073], [10.255, 2.814, 23.66], [8.33, 6.154, 16.649], [9.091, 8.051, 15.278], [4.388, 7.454, 14.61], [0.11, 1.57, 15.192], [8.559, 9.844, 16.178], [8.291, 0.607, 21.23], [0.842, 7.309, 17.194], [9.332, 8.404, 23.476], [9.395, 7.149, 19.672], [1.074, 3.462, 18.412], [6.169, 4.202, 16.555], [2.151, -0.144, 18.366], [7.798, 7.382, 24.247], [8.085, 5.506, 21.709], [8.948, 4.433, 23.234], [5.465, 1.28, 22.247], [0.929, 7.422, 19.215], [2.488, 1.44, 22.598], [4.668, 4.721, 21.826], [1.905, 6.446, 20.582], [2.104, 4.346, 23.077], [2.752, 9.823, 23.84], [8.257, 8.337, 21.765], [6.16, 3.202, 22.092], [0.69, 9.563, 19.852], [3.202, 8.914, 21.504], [2.058, 3.428, 20.358], [10.031, 6.093, 23.72], [3.947, 8.26, 23.31], [4.039, 4.513, 16.583], [6.164, 2.576, 15.454], [4.405, 2.981, 24.155], [5.266, -0.659, 23.8], [7.793, 2.621, 23.138], [7.446, 4.997, 18.968], [3.064, 3.353, 18.054], [9.112, 5.0, 19.867], [0.366, 5.262, 18.86], [9.159, 1.125, 23.017], [9.547, 2.96, 19.577], [-0.02, -0.324, 23.627], [2.217, 0.588, 16.427], [9.612, 0.919, 19.538], [6.602, -0.559, 22.174], [6.465, 6.045, 17.614], [4.554, 5.229, 14.439], [2.651, 6.674, 23.536], [1.461, -0.456, 22.106], [6.281, 9.833, 20.192], [1.067, 6.151, 22.328], [5.572, 8.095, 21.907], [0.194, 1.145, 21.462], [10.325, 4.503, 21.665], [0.609, 8.12, 22.443], [4.762, 9.78, 17.771], [5.592, 9.754, 16.51], [9.522, 2.33, 16.07], [1.358, 6.467, 16.043], [9.028, 6.545, 15.356], [1.063, 0.23, 15.46], [8.416, 5.874, 14.139], [5.751, 5.167, 12.179], [4.733, 9.338, 15.321], [7.243, 6.499, 12.528], [8.164, -0.159, 14.289], [2.017, 5.157, 16.515], [6.308, 0.625, 16.234], [10.538, 6.004, 15.278], [6.221, 7.476, 13.749], [6.819, 8.797, 16.657], [10.286, 3.419, 16.792], [2.304, 7.2, 15.139], [10.621, 9.878, 16.377], [2.736, 8.399, 18.716], [8.361, 2.787, 15.214], [5.647, 3.136, 13.529], [4.852, 6.574, 16.414], [7.263, 7.54, 10.832], [4.876, 4.414, 13.18], [8.957, 1.301, 17.09], [4.271, 2.744, 15.746], [4.052, 3.928, 19.802]]}, "run_times": ["melt and quench of 2 cells with the learned potential PET-MAD, 64 runs (171 atoms): 2,041 to 5,690 s each on 4 vCPUs (AMD EPYC, Intel Xeon).", "r²SCAN relaxation, 128 runs (171 atoms): 149 to 889 s each on 16 vCPUs (AMD EPYC, Intel Xeon).", "HSE06 single point, 4 runs (171 atoms): 454 to 640 s each on 16 vCPUs (AMD EPYC, Intel Xeon)."]}